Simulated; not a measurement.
{"formula": "Sr3YMg4", "space_group": "P4/mmm", "property": "a calculation that gave no result", "of": {"calculation": "magnetocrystalline anisotropy", "settings": {"functional": "r2SCAN", "self-consistent": false}}, "method": {"name": "magnetocrystalline anisotropy, for the crystal as relaxed in r²SCAN", "program": "dft"}, "caution": "The crystal's structure or ground state is in some doubt; see the notes after the results.", "structure": {"cell": {"a": 4.054, "c": 16.708}, "sites": [["Sr", "1a", 0, 0, 0], ["Sr", "2g", 0, 0, 0.2632], ["Y", "1b", 0, 0, 0.5], ["Mg", "2h", 0.5, 0.5, 0.1298], ["Mg", "2h", 0.5, 0.5, 0.3978]], "relaxed_in": "r²SCAN", "starting_structure": "a calculated one from the Alexandria database"}, "ground_state": {"method": "r²SCAN", "program": "dft", "energy_above_hull_meV_per_atom": 41, "magnetic_order": "ferromagnetic", "kind_of_order_is_decided_in_this_method": false}, "notes_on_the_results": {"notes": ["The anisotropy is not settled, since the spins' response to spin–orbit coupling could not be solved.", "The remaining notes are on the crystal's structure and ground state.", "The magnetic order is undecided, since a rougher run with opposed spins, which are slight within the atomic spheres, ended near or below parallel spins and wasn't followed up. DFT often gives a metal weak moments that the real one lacks, so this one's may not be real."]}, "run_times": {"this_calculation": ["r²SCAN single point with force-theorem magnetic anisotropy, stopped by an error (8 atoms, 243 k-points, spin-polarised): 19 s on 16 vCPUs (AMD EPYC)."]}}